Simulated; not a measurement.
{"formula": "K2MoBr5Cl", "space_group": "C2", "property": "relaxed structure and formation energy", "method": {"name": "r²SCAN+U+rVV10 (U = 2.7 eV on Mo)", "program": "dft", "known_error": "On oxides and halides with a U in our tests, it missed measured formation enthalpies by 0.03 eV per atom and volumes by 2% on average. Its competing phases and elements may have used any of our builds. Put on one zero, their energies agreed within 0.13 meV per atom in nine of ten, but about one magnetic run in fifty ended in another state."}, "notes": ["A learned potential took the relaxation's first steps, and DFT finished it. No distortion of lower symmetry was looked for, except any that an order of spins or orbitals brings, so the crystal may be unstable against one.", "The hull is built from a list of measured and predicted phases of these elements, in the same method. Most of those were relaxed by a learned potential and then loosely by DFT, which in a few left the potential's cell as it was.", "The energies of the metals with a U, and of O₂, F₂ and Cl₂, each have a shift that is fitted to measured formation enthalpies.", "A label such as K1 counts that element's sites, in the structure's order.", "The formation energy is relative to bcc K, Mo's fitted energy, solid Br₂ and Cl₂'s fitted energy.", "Our list of phases has no other structure of this formula, so none was compared.", "Its gap is called direct or indirect in the zone of the magnetic cell, which is twice as large as the crystal's primitive cell and folds its bands.", "r²SCAN+U+rVV10 can choose the wrong magnetic order, or give one to a crystal that really has none.", "With a U, an order of the d orbitals can distort a crystal far more than it really does."], "caution": "Some of these results are doubtful; see the notes after them.", "structure": {"cell": {"a": 10.021, "b": 10.08, "c": 7.319, "beta": 132.89}, "sites": [["K", "2a", 0, 0, 0], ["K", "2a", 0, 0.4893, 0], ["Mo", "2b", 0, 0.7472, 0.5], ["Br", "2b", 0, 0.4959, 0.5], ["Br", "4c", 0.2131, 0.7459, 0.9805], ["Br", "4c", 0.2239, 0.2424, 0.4505], ["Cl", "2b", 0, 0.9826, 0.5]], "relaxed_in": "r²SCAN+U+rVV10 (U = 2.7 eV on Mo)", "before_relaxation": {"source": "a calculated one from the Alexandria database", "space_group": "I4mm", "cell": {"a": 7.526, "c": 10.273}, "sites": [["K", "4b", 0, 0.5, 0], ["Mo", "2a", 0, 0, 0.2487], ["Br", "2a", 0, 0, 0.4964], ["Br", "8c", 0.241, 0.241, 0.25], ["Cl", "2a", 0, 0, 0.0166]]}}, "values": {"formation_energy_eV_per_atom": -1.343, "energy_above_hull_meV_per_atom": 19, "band_gap_eV": 0.9, "gap_is_direct": true, "least_direct_gap_eV": 0.9, "density_g_per_cm3": 3.74, "volume_Å3_per_atom": 30.09, "magnetic_order": "antiferromagnetic", "kind_of_order_is_decided_in_this_method": true, "net_moment_μB_per_formula_unit": 0.0, "dimensions_of_bonding": 3, "is_polar": true, "nearest_neighbours_Å": {"Mo–Cl": 2.37, "Mo–Br": 2.53, "K–Br": 3.4}, "neighbours": {"K1 and K2": "10 Br at 3.40 to 3.93 Å and 2 Cl at 3.66 to 3.68 Å [KBr₁₀Cl₂ cuboctahedron]", "Mo": "1 Cl at 2.37 Å and 5 Br (1 at 2.53, 2 at 2.54 and 2 at 2.59 Å) [MoClBr₅ octahedron]", "Br1 and Br2": "1 Mo at 2.53 to 2.59 Å and 4 K at 3.40 to 3.73 Å", "Br3": "1 Mo at 2.54 Å and 4 K (2 at 3.44 to 3.47 and 2 at 3.90 to 3.93 Å)", "Cl": "1 Mo at 2.37 Å and 4 K (2 at 3.66 and 2 at 3.68 Å)"}, "lowest_mixture_of_other_formulas": [{"formula": "K2MoBr6", "space_group": "P4/mnc", "share_of_atoms": 0.667, "formation_energy_eV_per_atom": -1.295, "structure_is_from": "our own calculations"}, {"formula": "K3MoCl6", "space_group": "P2_1/c", "share_of_atoms": 0.185, "formation_energy_eV_per_atom": -1.921, "structure_is_from": "the Materials Project"}, {"formula": "KBr3", "space_group": "Pnma", "share_of_atoms": 0.074, "formation_energy_eV_per_atom": -1.036, "structure_is_by_analogy": true}, {"formula": "MoBr3", "space_group": "R-3", "share_of_atoms": 0.074, "formation_energy_eV_per_atom": -0.895, "structure_is_by_analogy": true}], "energy_above_that_mixture_meV_per_atom": 19}, "notes_on_the_results": {"notes": ["The crystal's relaxation began in space group I4mm with 9 atoms in the primitive cell, and didn't keep that symmetry.", "Occupations of the d shells' natural orbitals, out of 1 for each spin, with U = 2.7 eV on Mo: Mo, majority 0.99 × 2, 0.50, 0.45, 0.31 and minority 0.41, 0.40, 0.19, 0.14 × 2.", "The electrons with a U may settle in several states, and this is the lowest that a search found in this cell. The orbitals with a U have less symmetry than the starting structure, and the atoms were free to follow.", "The gap in r²SCAN+U+rVV10 may be too narrow, but a U on Mo or W can also open a gap in a crystal that is really a metal."]}, "run_times": {"relaxation_and_ground_state": ["The learned potential PET-MAD, first guess at the structure, which DFT may not use (9 atoms): 17 s on 4 vCPUs (AMD EPYC).", "r²SCAN+U+rVV10 single point, 15 runs: from 11 s (9 atoms, 4×4×4 k-mesh, light settings) to 48 s (9 atoms, 45 k-points, spin-polarised) on 4 vCPUs (Intel Xeon), summing to 5.8 min.", "r²SCAN+U+rVV10 single point, 15 runs (spin-polarised): from 5 s (18 atoms, 36 k-points, light settings) to 39 s (18 atoms, 72 k-points) on 16 vCPUs, summing to 4.0 min.", "r²SCAN+U+rVV10 search for the lowest filling of the orbitals, 4 runs (spin-polarised, light settings): from 1.7 min (9 atoms, 2×2×2 k-mesh) to 5.0 min (18 atoms, 4 k-points) on 4 vCPUs (Intel Xeon), summing to 15 min.", "r²SCAN+U+rVV10 relaxation, 7 runs (spin-polarised): from 6 s (9 atoms, 4×4×4 k-mesh, 2 steps) to 2.9 min (18 atoms, 72 k-points, 13 steps) on 16 vCPUs, summing to 3.8 min.", "r²SCAN+U+rVV10 single point with band energies, 2 runs (18 atoms, 72 k-points, spin-polarised): 24 s (bands at 21 k-points) and 59 s (bands at 88 k-points) on 16 vCPUs.", "Together these used 3.8 vCPU-hours."]}}